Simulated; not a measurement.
{"title": "Electromigration barriers: the Al adatom on AuAl(001)", "crystal": {"formula": "AuAl", "structure": "space group P2_1/m", "space group": "P2_1/m (11)", "r²SCAN conventional cell's edges in Å, and its angles": [6.331, 3.42, 6.349, 90.0, 92.222, 90.0]}, "face": "An ideal cut, bare and relaxed, with no search for a reconstruction or segregation. It has Al outermost. Of this plane's 7 ideal cuts it's the lowest in r²SCAN, at the exact composition. Those cuts are all between whole layers. A face with only part of its top layer wasn't among them, and can be lower.", "method": "Plane-wave PAW DFT, in a periodic slab of 78 atoms, 9.3 Å thick, with its lowest layers held, about 15 Å of vacuum and a dipole correction, at the perfect crystal's lattice at 0 K, with no spin–orbit coupling or zero-point energy. The learned potential PET-MAD proposed the starting structures, and gives none of the values. Structures and vibrations are r²SCAN's, without spin, with 0.25 eV of Gaussian smearing and k-points about 0.26 Å⁻¹ apart. Energies are single points on an interpolated mesh that is twice as fine, extrapolated from 0.15 eV of smearing to none, each with a search for lower electronic and magnetic states at 0.26 Å⁻¹. PBEsol and RPBE take those structures, scaled to their own volumes of the crystal. The smooth cutoff's middle is 420 eV in r²SCAN and 360 eV in the others. The vibrations of form 2, form 3 and the saddle of hop 4 were run separately, in 14 minutes on an H100, and aren't among its listed runs.", "lab_check": "This method missed its lab check. The main method differed from 11 measured barriers of a metal's own adatom, on faces of Al, Cu, Ir, Rh and W, by 22% on average (9 too high), and gave no value for 1 more. Our limit for passing is 20%. Vacancies, formation energies and compounds' faces are unchecked.", "our_tests": "In r²SCAN, on pure metals, larger slabs moved 47 defects' easiest barriers on average by 5% of their mean size (0.29 eV at most, and 8 by over 10%), their formation energies by 10% (0.22 eV, and 22), and 39 activation energies by 4% (0.28 eV, and 7). Denser k-points moved barriers and activation energies by under 1% on average, and δD's prefactor by up to twofold. Compounds' faces weren't tested so. A search can miss a lower form or route. ", "about": "As this defect travels it carries 1 Al atom with it. A migration barrier is the highest saddle of the lowest route found on which the defect advances without end, over the lowest form that has the same atoms, which needn't lie on that route. How much it carries depends on its number too, so the activation energy adds its formation energy, with atoms taken from or given to the bulk. That is an effective energy at 300 °C, with the chemical potentials that the bulk's single defects set at the exact composition. δD is its number per area in equilibrium, with its vibrations' entropy, times its diffusion coefficient and an atom's volume, on a terrace with no steps or thermal expansion. Neither δD nor the activation energy is given where it forms for under 0.15 eV in this slab, since a face with so cheap a defect wouldn't stay as it was cut. Rates are from classical harmonic transition-state theory, with the forms in equilibrium with each other, and are poor for barriers under about 0.15 eV. All methods use r²SCAN's vibrations of all the free atoms, in which any mode under 0.4 THz counts as that, but for a saddle's unstable one. Diffusion is that of a walk on the listed hops. A hop with no prefactor of its own takes that of r²SCAN's limiting one, and a form with no vibrations of its own takes the entropy of r²SCAN's lowest. The walk's count of parallel paths can be threefold off. The temperatures stand for a working chip, an accelerated test and the hottest step in making its wiring, at zero pressure. The current's force isn't calculated here. Lengths are in Å, volumes in Å³, charges in e and moments in μB. Bader charges are rough, and are left out where the program found their basins unstable. In r²SCAN the Al adatom on (001) rests at 0 K as Al on Au's site and Au adatom, which is 0.01 eV lower, and its barrier counts from there.", "search": {"about": "The potential tried the extra atom's hops, alone and in exchange with a neighbour. The defect could have at most two further misplaced atoms or empty sites, within about 5 Å, and no deeper than 1.6 Å. It sought no saddle over 7 eV. r²SCAN screened the likely hops by single points, and refined the lowest routes by climbing-image elastic bands.", "on the potential": {"forms": 11, "elastic bands": 183}, "in r²SCAN": {"single points": 35, "relaxations": 10, "elastic bands": 11}}, "effective formation energy of its lowest form, eV": {"r²SCAN": -0.01, "PBEsol": 0.06, "RPBE": -0.01, "spread": "0.08 eV"}, "supercell": [[10.2602, -6.3307, 0.0], [10.2602, 6.3307, 0.0], [0.0, 0.0, 25.0]], "top layers of the clean face, in r²SCAN": {"Al": {"mean Bader charge": 1.56}, "Au": {"mean Bader charge": -1.71}}, "forms, with energies over each method's lowest": [{"form": 1, "energy, eV": {"r²SCAN": 0.0, "PBEsol": 0.06, "RPBE": 0.0}, "in r²SCAN": {"parts": [{"part": "Al on Au's site", "site's depth under the top": 1.0, "neighbours": {"Au": "1 at 2.47, 2 at 2.63", "Al": "2 at 3.02"}, "Bader charge": 1.59}, {"part": "Au adatom", "height over the top": 0.19, "straight beneath": "Al, 8.6 down", "neighbours": {"Al": "1 at 2.47, 2 at 2.50, 1 at 2.54", "Au": "2 at 2.90"}, "Bader charge": -1.87}], "the parts' distances from each other, from an antisite's lattice site": [2.36], "other atoms far off any site, with that distance": [["Al", 0.92], ["Al", 0.91]], "structure": {"elements, in order": "Al18Au12Al25Au24", "positions": [[11.1152, -3.1529, 6.5], [2.565, 0.2073, 7.4038], [11.1152, -0.6998, 9.6818], [14.5353, -3.1529, 6.5], [5.9851, 0.2073, 7.4038], [14.5353, -0.6998, 9.6818], [7.6951, 3.1778, 6.5], [9.4052, 0.2073, 7.4038], [17.9553, -0.6998, 9.6818], [11.1152, 3.1778, 6.5], [12.8252, 0.2073, 7.4038], [11.1152, 5.6309, 9.6818], [14.5353, 3.1778, 6.5], [16.2453, 0.2073, 7.4038], [4.2751, -0.6998, 9.6818], [7.6951, -3.1529, 6.5], [19.6654, 0.2073, 7.4038], [7.6951, -0.6998, 9.6818], [12.8252, -2.2096, 8.4193], [11.1152, -4.6136, 8.6662], [16.2453, -2.2096, 8.4193], [4.2751, 1.7171, 8.6662], [9.4052, 4.1211, 8.4193], [7.6951, 1.7171, 8.6662], [12.8252, 4.1211, 8.4193], [11.1152, 1.7171, 8.6662], [5.9851, -2.2096, 8.4193], [14.5353, 1.7171, 8.6662], [9.4052, -2.2096, 8.4193], [7.6951, -4.6136, 8.6662], [12.8245, -3.6889, 10.6096], [11.0601, -2.9458, 12.8478], [2.5633, 0.2372, 13.6552], [10.3528, -0.355, 16.2659], [5.9902, 2.5529, 10.5689], [14.59, -2.9465, 12.844], [6.0422, 0.3919, 13.7808], [15.3068, -0.3442, 16.2719], [9.388, 2.6311, 10.5911], [7.6901, 3.3663, 12.8671], [9.4346, 0.225, 13.6529], [17.9238, -0.5845, 15.9182], [12.8251, 2.5646, 10.584], [11.1061, 3.3638, 12.8927], [12.8259, 0.6522, 13.6067], [11.1237, 5.7428, 15.7905], [16.2619, 2.6311, 10.5909], [14.5442, 3.3649, 12.8946], [16.2121, 0.2245, 13.6521], [4.2669, -0.5929, 15.7858], [9.4002, -3.7776, 10.5691], [7.6992, -2.966, 12.8643], [19.612, 0.3941, 13.781], [7.729, -0.579, 15.9233], [12.8313, -2.4735, 15.2521], [11.1211, -5.3108, 11.7265], [12.8244, -1.3813, 11.8963], [11.226, -4.523, 14.9029], [4.2684, 1.0196, 11.7261], [16.2641, -1.4158, 11.594], [16.2311, -2.2344, 14.8051], [4.1672, 1.8029, 14.899], [7.7024, 1.0057, 11.7098], [9.4152, 4.955, 11.7414], [9.3435, 4.2313, 14.8591], [7.8328, 1.7751, 14.9415], [11.0722, 1.0058, 11.6822], [2.5653, -1.4214, 11.6406], [12.8222, 4.128, 14.8486], [10.9703, 1.8463, 15.0081], [14.5778, 1.0061, 11.6816], [5.974, -1.3757, 11.7412], [6.0535, -2.099, 14.8604], [14.68, 1.8508, 15.0092], [17.9476, 1.0053, 11.7095], [9.387, -1.4158, 11.5943], [9.4102, -2.2366, 14.8044], [7.5557, -4.5594, 14.9394], [12.8289, -0.129, 16.0268]]}}}, {"form": 2, "energy, eV": {"r²SCAN": 0.01, "PBEsol": 0.0, "RPBE": 0.09}, "in r²SCAN": {"parts": [{"part": "Al adatom", "height over the top": 0.65, "straight beneath": "no atom", "neighbours": {"Au": "2 at 2.52, 1 at 2.74", "Al": "2 at 2.82, 1 at 3.12"}}], "its vibrations' entropy over form 1's, in k": -0.6, "its share of these defects at 300 °C": 0.18}}, {"form": 3, "energy, eV": {"r²SCAN": 0.04, "PBEsol": 0.07, "RPBE": 0.05}, "in r²SCAN": {"parts": [{"part": "Al on Au's site", "site's depth under the top": 1.0}, {"part": "Au on Al's site", "site's depth under the top": 0.0}, {"part": "Al adatom", "height over the top": 0.59, "straight beneath": "Al, 2.8 down", "neighbours": {"Al": "1 at 2.53, 1 at 2.79", "Au": "1 at 2.57, 1 at 2.59, 1 at 2.80, 1 at 2.83"}}], "the parts' distances from each other, from an antisite's lattice site": [2.52, 4.27, 1.77], "other atoms far off any site, with that distance": [["Al", 1.02], ["Au", 0.92]], "its vibrations' entropy over form 1's, in k": 0.0, "its share of these defects at 300 °C": 0.4}}, {"form": 4, "energy, eV": {"r²SCAN": 0.27, "PBEsol": 0.33, "RPBE": 0.28}, "in r²SCAN": {"parts": [{"part": "Al adatom", "height over the top": 0.5, "straight beneath": "Al, 2.7 down", "neighbours": {"Al": "1 at 2.54, 1 at 2.63, 1 at 2.76", "Au": "1 at 2.61, 1 at 2.66, 1 at 2.77"}}], "dumbbell": "Al and Al share Al's site, 2.63 Å apart.", "other atoms far off any site, with that distance": [["Al", 1.59]]}}, {"form": 5, "energy, eV": {"r²SCAN": 0.41, "PBEsol": 0.45, "RPBE": 0.44}, "in r²SCAN": {"parts": [{"part": "Al adatom", "height over the top": 0.5, "straight beneath": "Al, 2.7 down", "neighbours": {"Au": "1 at 2.54, 1 at 2.79, 1 at 2.81", "Al": "1 at 2.66, 1 at 2.70, 1 at 2.74"}}], "dumbbell": "Al and Al share Al's site, 2.70 Å apart.", "other atoms far off any site, with that distance": [["Al", 1.48], ["Al", 0.68]]}}, {"form": 6, "energy, eV": {"r²SCAN": 0.5, "PBEsol": 0.49, "RPBE": 0.51}, "in r²SCAN": {"parts": [{"part": "Al adatom", "height over the top": 0.84, "straight beneath": "Al, 3.7 down", "neighbours": {"Au": "1 at 2.48, 2 at 2.67", "Al": "1 at 2.64"}}]}}], "hops, with energies likewise": [{"hop": 1, "from form": 2, "to form": 4, "moves": ["Al goes 1.67 Å, from Al's site to off the sites", "Al goes 1.57 Å"], "saddle, eV": {"r²SCAN": 0.31, "PBEsol": 0.36, "RPBE": 0.31}, "r²SCAN Vineyard prefactor from form 1, THz": 5.7}, {"hop": 2, "from form": 2, "to form": 3, "moves": ["Al goes 1.96 Å", "Au goes 1.87 Å, from Au's site to off the sites", "Al goes 1.72 Å, from Al's site to off the sites"], "saddle, eV": {"r²SCAN": 0.32, "PBEsol": 0.28, "RPBE": 0.35}}, {"hop": 3, "from form": 2, "to form": 5, "moves": ["Al goes 1.49 Å, from Al's site to off the sites", "Al goes 1.43 Å"], "saddle, eV": {"r²SCAN": 0.43, "PBEsol": 0.45, "RPBE": 0.43}}, {"hop": 4, "from form": 2, "to form": 6, "moves": ["Al goes 2.38 Å", "Al swings aside and back", "Au swings aside and back"], "saddle, eV": {"r²SCAN": 0.59, "PBEsol": 0.59, "RPBE": 0.58}, "r²SCAN Vineyard prefactor from form 1, THz": 1.0}, {"hop": 5, "from form": 5, "to form": 6, "moves": ["Al goes 1.72 Å, from off the sites to Al's site", "Al goes 1.13 Å"], "saddle, eV": {"r²SCAN": 0.64, "PBEsol": 0.64, "RPBE": 0.63}, "r²SCAN Vineyard prefactor from form 1, THz": 3.2, "note": "To within 0.15 Å, its saddle is also that of hop 6, and they share its rate in the diffusion."}, {"hop": 6, "from form": 5, "to form": 3, "moves": ["Al goes 2.15 Å", "Al goes 1.76 Å, from off the sites to Al's site", "Au goes 1.87 Å, from Au's site to off the sites", "Al goes 1.59 Å, from Al's site to off the sites"], "saddle, eV": {"r²SCAN": 0.64, "PBEsol": 0.64, "RPBE": 0.63}, "r²SCAN Vineyard prefactor from form 1, THz": 3.2, "note": "To within 0.15 Å, its saddle is also that of hop 5, and they share its rate in the diffusion."}], "directions": {"along [010]": {"the hops in one period of r²SCAN's route, each in some orientation and sense": [1, 1], "limiting hop": {"r²SCAN": 1, "PBEsol": 1, "RPBE": 1}, "migration barrier, eV": {"r²SCAN": 0.31, "PBEsol": 0.36, "RPBE": 0.31, "spread": "0.05 eV, or 16% of their mean size"}, "each method's limiting saddle over the plain Al adatom on (001), eV": {"r²SCAN": 0.3, "PBEsol": 0.36, "RPBE": 0.22}, "rates": {"r²SCAN unstable mode, i THz": 1.3, "r²SCAN Vineyard prefactor from form 1, in the fixed cell, THz": 5.7, "prefactor in a method with another limiting hop or lowest form, from r²SCAN's vibrations of those, as used, THz": {"PBEsol": 10.0}, "log10 of the passages over one such saddle each way, per second, over the number of defects in the lowest form": {"100 °C": {"r²SCAN": 8.6, "PBEsol": 8.1, "RPBE": 8.5, "spread": 0.5}, "300 °C": {"r²SCAN": 10.0, "PBEsol": 9.8, "RPBE": 10.0, "spread": 0.2}, "400 °C": {"r²SCAN": 10.4, "PBEsol": 10.3, "RPBE": 10.4, "spread": 0.1}}}, "log10 of the defect's own diffusion coefficient at 300 °C, in cm²/s": {"r²SCAN": -5.6, "PBEsol": -5.8, "RPBE": -5.5}, "limiting saddle, in r²SCAN": {"moving atoms": [{"element": "Al", "off the straight line": 0.16, "neighbours": {"Au": "1 at 2.56, 1 at 2.62, 1 at 3.20", "Al": "2 at 2.59, 1 at 2.78"}}, {"element": "Al", "off the straight line": 0.13, "neighbours": {"Al": "1 at 2.52, 1 at 2.59, 1 at 2.81", "Au": "1 at 2.61, 1 at 2.66, 1 at 2.82"}}], "structure": {"elements, in order": "Al18Au12Al25Au24", "positions": [[11.1152, -3.1529, 6.5], [2.565, 0.2073, 7.4038], [11.1152, -0.6998, 9.6818], [14.5353, -3.1529, 6.5], [5.9851, 0.2073, 7.4038], [14.5353, -0.6998, 9.6818], [7.6951, 3.1778, 6.5], [9.4052, 0.2073, 7.4038], [17.9553, -0.6998, 9.6818], [11.1152, 3.1778, 6.5], [12.8252, 0.2073, 7.4038], [11.1152, 5.6309, 9.6818], [14.5353, 3.1778, 6.5], [16.2453, 0.2073, 7.4038], [4.2751, -0.6998, 9.6818], [7.6951, -3.1529, 6.5], [19.6654, 0.2073, 7.4038], [7.6951, -0.6998, 9.6818], [12.8252, -2.2096, 8.4193], [11.1152, -4.6136, 8.6662], [16.2453, -2.2096, 8.4193], [4.2751, 1.7171, 8.6662], [9.4052, 4.1211, 8.4193], [7.6951, 1.7171, 8.6662], [12.8252, 4.1211, 8.4193], [11.1152, 1.7171, 8.6662], [5.9851, -2.2096, 8.4193], [14.5353, 1.7171, 8.6662], [9.4052, -2.2096, 8.4193], [7.6951, -4.6136, 8.6662], [12.8189, -3.7203, 10.5826], [11.1243, -3.0003, 12.8902], [2.6274, 0.282, 13.6452], [11.1255, -0.5536, 15.8604], [5.9888, 2.6004, 10.5833], [14.5328, -2.9303, 12.8623], [5.962, 0.2401, 13.5982], [14.5417, -0.6023, 15.787], [9.4286, 2.6148, 10.5946], [7.674, 3.3289, 12.8405], [9.3699, 0.4209, 13.7629], [17.984, -0.5405, 15.8572], [12.8049, 2.5703, 10.5926], [11.1532, 3.4189, 12.9462], [12.8133, 0.3356, 13.7078], [10.9559, 5.5186, 15.7816], [16.2502, 2.5591, 10.5799], [14.5142, 3.3821, 12.8556], [16.2566, 0.3795, 13.72], [5.2832, -0.1804, 16.2593], [9.4051, -3.7158, 10.5978], [7.6811, -2.9341, 12.8873], [19.6894, 0.3889, 13.7012], [7.7928, -0.6863, 15.8636], [2.7765, 0.4461, 16.4495], [11.1259, -5.32, 11.6955], [12.8066, -1.391, 11.6924], [12.7926, -2.1511, 14.8552], [11.198, -4.6084, 15.0065], [4.2661, 1.0176, 11.6881], [16.246, -1.3834, 11.6893], [16.313, -2.1018, 14.8185], [4.3428, 1.8575, 14.9166], [7.7135, 1.005, 11.6863], [9.4088, 4.9353, 11.7197], [9.2567, 4.0424, 14.8263], [7.5293, 1.7084, 14.9807], [11.0985, 1.0273, 11.7434], [2.5543, -1.4132, 11.6452], [13.11, 4.361, 15.0], [11.1625, 1.82, 14.9719], [14.5312, 1.0116, 11.7173], [5.9851, -1.4212, 11.6032], [5.9082, -2.1851, 14.8018], [14.4962, 1.7885, 14.9429], [17.9678, 1.0186, 11.7178], [9.4263, -1.3906, 11.7387], [9.4837, -2.193, 14.8525], [7.7067, -4.5196, 14.9568]]}}}, "across [010]": {"the hops in one period of r²SCAN's route, each in some orientation and sense": [5, 4, 3], "limiting hop": {"r²SCAN": 5, "PBEsol": 5, "RPBE": 5}, "migration barrier, eV": {"r²SCAN": 0.64, "PBEsol": 0.64, "RPBE": 0.63, "spread": "0.01 eV, or 2% of their mean size"}, "each method's limiting saddle over the plain Al adatom on (001), eV": {"r²SCAN": 0.63, "PBEsol": 0.64, "RPBE": 0.54}, "rates": {"r²SCAN unstable mode, i THz": 2.4, "r²SCAN Vineyard prefactor from form 1, in the fixed cell, THz": 3.2, "prefactor in a method with another limiting hop or lowest form, from r²SCAN's vibrations of those, as used, THz": {"PBEsol": 5.7}, "log10 of the passages over one such saddle each way, per second, over the number of defects in the lowest form": {"100 °C": {"r²SCAN": 3.9, "PBEsol": 4.2, "RPBE": 4.0, "spread": 0.3}, "300 °C": {"r²SCAN": 6.9, "PBEsol": 7.2, "RPBE": 7.0, "spread": 0.3}, "400 °C": {"r²SCAN": 7.7, "PBEsol": 8.0, "RPBE": 7.8, "spread": 0.3}}}, "log10 of the defect's own diffusion coefficient at 300 °C, in cm²/s": {"r²SCAN": -7.6, "PBEsol": -7.4, "RPBE": -7.4}, "limiting saddle, in r²SCAN": {"moving atoms": [{"element": "Al", "off the straight line": 0.15, "neighbours": {"Au": "1 at 2.49, 1 at 2.66", "Al": "1 at 2.63, 1 at 2.82, 1 at 2.91, 1 at 3.21"}, "Bader charge": 1.08}, {"element": "Al", "off the straight line": 0.13, "neighbours": {"Au": "1 at 2.50, 1 at 2.53, 1 at 2.68", "Al": "1 at 2.63"}, "Bader charge": 1.07}], "structure": {"elements, in order": "Al18Au12Al25Au24", "positions": [[11.1152, -3.1529, 6.5], [2.565, 0.2073, 7.4038], [11.1152, -0.6998, 9.6818], [14.5353, -3.1529, 6.5], [5.9851, 0.2073, 7.4038], [14.5353, -0.6998, 9.6818], [7.6951, 3.1778, 6.5], [9.4052, 0.2073, 7.4038], [17.9553, -0.6998, 9.6818], [11.1152, 3.1778, 6.5], [12.8252, 0.2073, 7.4038], [11.1152, 5.6309, 9.6818], [14.5353, 3.1778, 6.5], [16.2453, 0.2073, 7.4038], [4.2751, -0.6998, 9.6818], [7.6951, -3.1529, 6.5], [19.6654, 0.2073, 7.4038], [7.6951, -0.6998, 9.6818], [12.8252, -2.2096, 8.4193], [11.1152, -4.6136, 8.6662], [16.2453, -2.2096, 8.4193], [4.2751, 1.7171, 8.6662], [9.4052, 4.1211, 8.4193], [7.6951, 1.7171, 8.6662], [12.8252, 4.1211, 8.4193], [11.1152, 1.7171, 8.6662], [5.9851, -2.2096, 8.4193], [14.5353, 1.7171, 8.6662], [9.4052, -2.2096, 8.4193], [7.6951, -4.6136, 8.6662], [12.7939, -3.7565, 10.5761], [11.1241, -2.9298, 12.8935], [2.6606, 0.2971, 13.7155], [6.027, 2.5626, 10.589], [14.5454, -2.9852, 12.8141], [5.9646, 0.3575, 13.6403], [14.595, -0.5294, 15.9096], [9.4128, 2.605, 10.591], [7.6922, 3.3867, 12.8628], [9.5267, 0.2962, 13.8962], [17.8918, -0.6247, 15.8294], [12.7851, 2.577, 10.5963], [11.1208, 3.3874, 12.895], [12.8231, 0.2826, 13.6558], [11.1413, 5.6717, 15.7594], [16.2464, 2.5797, 10.5702], [14.5289, 3.3604, 12.824], [16.1968, 0.3309, 13.6898], [4.402, -0.549, 15.8773], [9.4183, -3.7179, 10.6037], [7.6608, -2.9796, 12.8418], [19.6125, 0.303, 13.7287], [7.5525, -0.5693, 15.7997], [11.0041, -2.7552, 16.574], [11.7078, -0.2546, 16.1892], [11.109, -5.3141, 11.7597], [12.8278, -1.4089, 11.631], [12.921, -2.1606, 14.7938], [11.1442, -4.6165, 14.9107], [4.2635, 1.005, 11.672], [16.2481, -1.4009, 11.6537], [16.1833, -2.1548, 14.8135], [4.3129, 1.7928, 14.9607], [7.746, 1.0078, 11.7425], [9.4168, 4.9438, 11.6974], [9.3675, 4.1466, 14.8725], [7.7017, 1.7785, 14.9009], [11.0739, 0.9958, 11.7474], [2.5472, -1.3946, 11.679], [12.9516, 4.2108, 14.8677], [11.2096, 1.8614, 14.9668], [14.5318, 1.0071, 11.6833], [5.99, -1.3958, 11.6396], [5.9581, -2.204, 14.7712], [14.4828, 1.7845, 14.9181], [17.9581, 1.0093, 11.7037], [9.3915, -1.387, 11.7412], [9.2897, -2.1338, 14.8217], [7.6402, -4.5844, 14.947]]}}}}, "for reference, copper's adatom on (111), calculated alike": {"migration barrier, eV": {"r²SCAN": 0.05, "PBEsol": 0.05, "RPBE": 0.05}, "activation energy, with its formation, eV": {"r²SCAN": 0.94, "PBEsol": 0.99, "RPBE": 0.75}}, "doubts": ["In r²SCAN the Al vacancy on (001) forms for under 0.15 eV, so in equilibrium this face wouldn't stay as it was cut.", "In r²SCAN the Au vacancy on (001) forms for under 0.15 eV, so in equilibrium this face wouldn't stay as it was cut.", "Some of these results are doubtful; see the notes after them."], "notes_on_the_results": {"doubts": ["Some of its structures, but not all, have moments on the slab's held underside, and their magnetism lowers them by up to 0.01 eV in r²SCAN. So that much of its energies' differences may not be the defect's own.", "In r²SCAN the Al adatom on (001) forms for under 0.15 eV, so in equilibrium this face wouldn't stay as it was cut."]}, "run_times": ["r²SCAN relaxation of the crystal, and its stresses in each functional, in the DFT code (8 atoms): 270 s on 16 vCPUs (AMD EPYC).", "r²SCAN relaxation of the clean face in the DFT code (13 atoms): 11 s on 16 vCPUs (AMD EPYC).", "r²SCAN relaxation, 10 runs (78 to 79 atoms): 9 to 19 s each on one H100.", "r²SCAN single point, with a search for lower electronic states, in the DFT code, 13 runs (78 to 79 atoms): 23 to 69 s each on one H100.", "PBEsol single point, with a search for lower electronic states, in the DFT code, 13 runs (78 to 79 atoms): 14 to 19 s each on one H100.", "RPBE single point, with a search for lower electronic states, in the DFT code, 13 runs (78 to 79 atoms): 16 to 33 s each on one H100.", "r²SCAN vibrations in the DFT code (78 atoms): 40 s on one H100.", "search for forms and paths on a learned potential (79 atoms): 954 s on 16 vCPUs (Intel Xeon).", "r²SCAN single points on proposed structures in the DFT code, 7 runs (79 atoms): 13 to 20 s each on one H100.", "r²SCAN climbing-image elastic band in the DFT code, 17 runs (79 atoms): 18 to 70 s each on one H100.", "r²SCAN relaxation, 3 runs (79 atoms): 36 to 100 s each on 16 vCPUs (AMD EPYC, Intel Xeon).", "r²SCAN vibrations, for some of the atoms, in the DFT code, 14 runs (79 atoms): 69 to 94 s each on one H100.", "search for forms and paths on a learned potential (79 atoms): 945 s on 32 vCPUs (AMD EPYC)."]}